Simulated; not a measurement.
{"formula": "Ba4As2O", "space_group": "I4/mmm", "property": "vacancy", "of": {"defect": "As vacancy", "charge": 0}, "method": {"name": "r²SCAN+rVV10 supercell, relaxed in a fixed cell", "program": "dft", "known_error": "In 25 pure metals the vacancy's energy was 0.3 eV from the measured one on average and up to 1.1 eV off, and five vacancies other than O's in compounds with a gap were 0.2 to 1.1 eV too low; no alloy or metallic compound was checked, and of magnetic compounds only two oxides, whose O vacancies were 0.3 and 0.9 eV too high."}, "notes": ["It is in a supercell of 63 atoms that repeats every 13.9 Å.", "In the compound the chemical potential of As is at most its element's, and wherever it is lower, the vacancy costs less by as much.", "This functional tends to spread electrons that may really be localised, with a distortion and a deep level, and no starting structure was made to localise a single one.", "Only the neutral defect was calculated, though in a crystal with a gap a charged one may cost less."], "caution": "Some of these results are doubtful; see the notes after them.", "values": {"formation_energy_with_its_atom_put_in_its_element_eV": 3.56, "the_same_with_no_atom_moved_eV": 3.99, "element_as": "grey As (space group R-3m)", "change_of_net_moment_muB": null}, "structure": {"cell": {"a": 5.135, "c": 17.232}, "sites": [["Ba", "4c", 0, 0.5, 0], ["Ba", "4e", 0, 0, 0.1751], ["As", "4e", 0, 0, 0.3641], ["O", "2a", 0, 0, 0]], "relaxed_in": "r²SCAN+rVV10", "starting_structure": "a calculated one from the Materials Project"}, "ground_state": {"method": "r²SCAN+rVV10", "program": "dft", "energy_above_hull_meV_per_atom": 0, "magnetic_order": "none"}, "notes_on_the_results": {"notes": ["Relaxing moves the nearest atoms: 9 Ba by between 0.03 Å inwards and 0.31 Å outwards. The only distance that shortens by 0.4 Å or more, to under 3.6 Å, is Ba–O, from 3.02 to 2.59 Å.", "It has no moment in this cell, where both spins share an odd number of electrons equally, though a lone vacancy would have at least one unpaired. The crystal's gap in r²SCAN+rVV10 is 0.93 eV, and the vacancy leaves 3.0 electrons in the conduction band or near it. Electrons or holes crowd the band of so small a cell, and an estimate of that, 0.31 eV, has been taken off the energy. Even so, the vacancy's energy can lie 0.5 eV from a lone one's.", "The vacancy is set against the supercell relaxed without it, which lies 0.07 eV under the undistorted crystal. One Ba lies 7.9 Å away, about as far as the supercell reaches, yet its bond to one O, which is 6.3 Å from the defect, goes from 3.40 to 3.64 Å. So the distortion may be that of the defect and its copies together, and a lone one's may differ. A learned potential (PET-OMat) gave DFT its first guess. It finds the crystal itself ready to distort, as DFT does, so it didn't look for other minima, and one may be lower. From the undistorted crystal, DFT reached the same energy.", "The remaining notes are on the crystal's structure and ground state.", "At its size, the gap in r²SCAN+rVV10 is typically 20 to 40% too narrow, by our tests, and can be under half the real one."]}, "run_times": {"this_property": ["The learned potential PET-OMat, relaxations of a supercell with a vacancy (62 atoms, 1 defect position): 32 s on 16 vCPUs (Intel Xeon).", "r²SCAN+rVV10 relaxation in a fixed cell, 3 runs (2×2×2 k-mesh): from 27 s (62 atoms, 6 steps) to 48 s (62 atoms, 7 steps) on 16 vCPUs (AMD EPYC), summing to 1.8 min.", "r²SCAN+rVV10 single point, 7 runs: from 22 s (62 atoms, 2×2×2 k-mesh) to 70 s (62 atoms, 2×2×2 k-mesh, spin-polarised) on 16 vCPUs (AMD EPYC), summing to 6.0 min.", "r²SCAN+rVV10 single point, 2 runs (7 atoms): 7 s (72 k-points) and 10 s (243 k-points) on 4 vCPUs (AMD EPYC).", "Together these used 2.2 vCPU-hours.", "Its runs, timed or not, include those on the perfect crystal, but not any shared ones behind its element's energy."]}}